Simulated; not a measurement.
{"formula": "Be2SnSiP4", "space_group": "I-4", "property": "relaxed structure and formation energy", "method": {"name": "r²SCAN", "program": "dft", "known_error": "On compounds other than oxides and halides in our tests, it missed measured formation enthalpies by 0.06 eV per atom and volumes by 1.6% on average. Its competing phases and elements may have used one too. Put on one zero, their energies agreed within 0.13 meV per atom in nine of ten, but about one magnetic run in fifty ended in another state."}, "notes": ["A learned potential took the relaxation's first steps, and DFT finished it. No distortion of lower symmetry was looked for, except any that an order of spins or orbitals brings, so the crystal may be unstable against one.", "The values with spin–orbit coupling rest on a further run, with no atom moved. All the others leave it out.", "The hull is built from a list of measured and predicted phases of these elements, in the same method. Most of those were relaxed by a learned potential and then loosely by DFT, which in a few left the potential's cell as it was.", "A label such as Be1 counts that element's sites, in the structure's order.", "Our list of phases has no other structure of this formula, so none was compared.", "The gap in r²SCAN is typically 20 to 30% too narrow, by our tests."], "values": {"formation_energy_eV_per_atom": -0.359, "energy_above_hull_meV_per_atom": 18, "cohesive_energy_eV_per_atom": 3.99, "band_gap_eV": 1.17, "gap_is_direct": false, "least_direct_gap_eV": 1.55, "density_g_per_cm3": 3.29, "volume_Å3_per_atom": 18.24, "magnetic_order": "none", "formation_energy_with_spin_orbit_eV_per_atom": -0.358, "band_gap_with_spin_orbit_eV": 1.15, "least_direct_gap_with_spin_orbit_eV": 1.52, "dimensions_of_bonding": 3, "is_polar": false, "nearest_neighbours_Å": {"Be–P": 2.17, "Si–P": 2.27, "Sn–P": 2.49}, "neighbours": {"Be1": "4 P at 2.17 Å [BeP₄ tetrahedron, angles 100 to 114°]", "Be2": "4 P at 2.21 Å [BeP₄ tetrahedron]", "Sn": "4 P at 2.49 Å [SnP₄ tetrahedron]", "Si": "4 P at 2.27 Å [SiP₄ tetrahedron, angles 107 to 114°]", "P": "2 Be at 2.17 and 2.21 Å, 1 Si at 2.27 Å and 1 Sn at 2.49 Å"}, "shortest_distances_of_other_pairs_Å": {"Be–Sn": 3.72, "Be–Si": 3.72, "Be–Be": 3.72, "Sn–Si": 3.72}, "lowest_mixture_of_other_formulas": [{"formula": "BeSiP2", "space_group": "I-42d", "share_of_atoms": 0.5, "formation_energy_eV_per_atom": -0.453, "structure_is_from": "the Materials Project"}, {"formula": "BeP2", "space_group": "C2/c", "share_of_atoms": 0.375, "formation_energy_eV_per_atom": -0.401, "structure_is_from": "the Materials Project"}, {"formula": "Sn", "share_of_atoms": 0.125}], "energy_above_that_mixture_meV_per_atom": 18}, "structure": {"cell": {"a": 5.262, "c": 10.539}, "sites": [["Be", "2a", 0, 0, 0], ["Be", "2c", 0, 0.5, 0.25], ["Sn", "2b", 0, 0, 0.5], ["Si", "2d", 0, 0.5, 0.75], ["P", "8g", 0.2187, 0.2283, 0.1327]], "relaxed_in": "r²SCAN", "before_relaxation": {"source": "a calculated one from the Open Quantum Materials Database", "space_group": "I-4", "cell": {"a": 5.273, "c": 10.571}, "sites": [["Be", "2a", 0, 0, 0], ["Be", "2c", 0, 0.5, 0.25], ["Sn", "2b", 0, 0, 0.5], ["Si", "2d", 0, 0.5, 0.75], ["P", "8g", 0.2159, 0.2278, 0.133]]}}, "notes_on_the_results": {"notes": ["Through its 4 P, each Be shares corners with 4 Be (Be–P–Be 116°), 4 Sn and 4 Si. Through its 4 P, Sn shares corners with 8 Be and 4 Si. Through its 4 P, Si shares corners with 8 Be and 4 Sn.", "The formation energy is relative to hcp Be, grey Sn, diamond Si and black P (measured enthalpies usually start from red P or else from white P, which lies higher).", "No moments survive from a start with parallel spins.", "The band gap is indirect, from Γ to the zone-boundary point k = (0, 0, 1). The least direct gap lies at Γ. Here k is in the reciprocal axes of the conventional cell."]}, "run_times": {"relaxation_and_ground_state": ["The learned potential PET-MAD, first guess at the structure, which DFT may not use (8 atoms): 12 s on 4 vCPUs (AMD EPYC).", "r²SCAN single point, 3 runs (8 atoms): from 5 s (4×4×4 k-mesh) to 15 s (245 k-points) on 4 vCPUs (AMD EPYC), summing to 29 s.", "r²SCAN relaxation (8 atoms, 75 k-points, 5 steps): 8 s on 4 vCPUs (AMD EPYC).", "r²SCAN single point with band energies, 4 runs (8 atoms, 75 k-points): from 6 s (bands at 15 k-points) to 13 s (bands at 16 k-points) on 4 vCPUs (AMD EPYC), summing to 39 s.", "r²SCAN+SOC single point with band energies (8 atoms, 4×4×4 k-mesh, bands at 10 k-points): 13 s on 4 vCPUs (AMD EPYC).", "Together these used 6.7 vCPU-minutes."]}}